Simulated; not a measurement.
{"what": "The passage of one Ca atom through monolayer 1H-NbS₂ with no defect.", "series": ["Metals through monolayer 1H-NbS₂ with no defect (the metal changes)", "Ca through openings in monolayer 1H-NbS₂ (the opening changes)", "Ca through sheets with no defect (the sheet changes)"], "method": "Plane-wave PAW DFT in our DFT code, with a smooth cutoff about 330 eV, Gaussian smearing of 0.1 eV, a dipole correction and a search for lower electronic states at each minimum and top. Structures, and every value that names no other method, are from rev-vdW-DF2 on a shifted 2×2 k-mesh, at its own lattice constant. The values of r²SCAN+rVV10, RPBE are single points at those structures, and not their own minima or saddles. RPBE has no dispersion. In our tests r²SCAN+rVV10 made cells of this sheet magnetic with no guest, which is probably false and makes that method's values noisy. Each value under energies includes the change that rev-vdW-DF2 gave on a shifted 4×4 k-mesh. The periodic cell is neutral, with one guest, and the sheet free-standing, with no substrate, metal film or field. Energies are static, with no zero-point or thermal terms, and with collinear spin and no spin–orbit coupling.", "search": "The learned potential PET-MAD-S 1.6 proposed the structures: it dropped the atom on up to ten spots of each face (or of one, where they're alike) and put it at 16 random places in the sheet, all within 2.5 Å of the cell's middle, and relaxed 11 ways through, of which 2 had their minima relaxed in DFT. The minima and tops given here were then relaxed in rev-vdW-DF2, with every atom free and the cell fixed, the tops by a climbing elastic band. The atom was also dropped on any of the usual sites that those lacked in rev-vdW-DF2 itself. The path is the lowest over all those hops, which may be joined through copies by symmetry. Hops that looked far lower than the highest weren't climbed. No path was tried on which the atom stays behind in place of one of the sheet's, so a lower route may exist. The landings and the path were chosen on the coarser k-mesh. In choosing the deepest minimum, one more within 0.15 eV of the lowest was also compared on the finer one.", "lab_check": "The barriers are unchecked, as we found no measured one for a metal's passage through a known opening. Against related measurements, mostly on supported sheets or bulk crystals, r²SCAN+rVV10 missed two of our marks. Taking a top under the free atom's energy plus 0.3 eV as passable, it gave 4 of 5 reported outcomes (3 of them inferred with DFT's help), but not the only one that was blocked, Au at bilayer silica. For K on graphene it gave a binding 46% (0.46 eV) stronger, and a height just over 7% lower, than those on graphite, against marks of 25% and 7%. It met our marks on 6 bond lengths in graphene's holes (1.2% off on average; 4 are EXAFS fits of N-doped carbon powders) and on adatoms' sites and magnetism (5 of 6 right, but not Co's site).", "known_errors": "The search can miss a lower path or minimum. A second one, with other random starts and twice the effort, moved 5 of 58 random cases' barriers by over 0.1 eV: one down by 0.4 eV (53%), and four up by 8 to 14%. Another learned potential led DFT to a barrier over 0.1 eV lower in 2 of 27 (by 4 to 5%), and to such a deeper minimum in 1 of 28 (by 7% of its binding). Cells about twice as large moved 10 barriers by 0.05 eV on average (1.5% of their mean, but 45% of the smallest), and their binding energies by up to 7%, though the cases that depend most on the k-mesh weren't among them. In 4 cases VASP, on the same structures, differed by up to 0.02 eV in the barrier (at most 8%) and up to 0.13 eV in the binding energy (29% of that one).", "definitions": "A minimum counts if the guest has pulled none of the sheet's atoms from its place, or else only where no other was found. A landing is the lowest such one that an atom dropped from that side relaxed into, which can lie within the sheet, or at which the proposed paths stopped at over 2.1 Å from the middle on that side, if the way from there has the same top. A barrier is the path's top over that landing, so it leaves out the energy to get away again afterwards. The binding energy is the free atom's and the empty sheet's, less that of the deepest minimum that counts, which needn't lie on the path. A height is over the sheet's middle plane, as that lies about the atom. The solid metal is fcc Ca.", "empty_sheet": {"cell": "Nb16S32", "unstrained_lattice_constant_A": 3.332, "faces_are_alike": true, "widest_straight_channel_radius_to_the_nuclei_A": 1.91, "cell_moment_muB": {"rev-vdW-DF2": 0.0, "r²SCAN+rVV10": 0.0, "RPBE": 0.03}, "work_function_of_the_upper_face_eV": 6.26}, "free_atom_moment_muB": {"rev-vdW-DF2": 0.0, "r²SCAN+rVV10": 0.0, "RPBE": 0.0}, "energies": {"barrier_from_above_eV": {"rev-vdW-DF2": 4.92, "r²SCAN+rVV10": 5.26, "RPBE": 4.84}, "binding_energy_eV": {"rev-vdW-DF2": 5.18, "r²SCAN+rVV10": 5.33, "RPBE": 4.54}, "top_over_the_free_atom_eV": {"rev-vdW-DF2": -0.26, "r²SCAN+rVV10": -0.07, "RPBE": 0.29}, "deepest_minimum_over_the_solid_metal_eV": {"rev-vdW-DF2": -3.31}, "top_over_the_solid_metal_eV": {"rev-vdW-DF2": 1.61}}, "agreement": {"barrier_from_above": "The 3 functionals span 0.42 eV (9% of rev-vdW-DF2's value), and agree on the sign.", "binding_energy": "The 3 functionals span 0.79 eV (15% of rev-vdW-DF2's value), and agree on the sign.", "top_over_the_free_atom": "The 3 functionals span 0.55 eV (212% of rev-vdW-DF2's value), and differ in sign."}, "rates": {"about": "log₁₀ of the passages a second of an atom at the upper landing, by Arrhenius's law with an assumed, and not calculated, attempt frequency of 10¹³ per second. It leaves out getting away on the far side, and the atom's leaving by easier ways.", "at_100_C": {"rev-vdW-DF2": -53.4, "r²SCAN+rVV10": -58.0, "RPBE": -52.4, "spread_in_decades": 5.7}, "at_400_C": {"rev-vdW-DF2": -23.8, "r²SCAN+rVV10": -26.4, "RPBE": -23.2, "spread_in_decades": 3.1}}, "landing_from_above": {"height_A": 3.18, "nearest_neighbours_A": {"S": [2.57, 2.57, 2.57]}, "guest_hirshfeld_moment_muB": 0.0, "guest_bader_charge_e": 1.46, "largest_move_of_a_sheet_atom_A": 0.09, "cell_moment_muB": {"rev-vdW-DF2": 0.0, "r²SCAN+rVV10": 0.14, "RPBE": 0.19}, "work_function_of_the_upper_face_eV": 4.72}, "top_of_the_path": {"height_A": 0.31, "nearest_neighbours_A": {"S": [2.58, 2.59, 2.61, 2.63, 2.65], "Nb": [3.13, 3.26, 3.27, 3.37]}, "guest_hirshfeld_moment_muB": 0.0, "guest_bader_charge_e": 1.33, "sheet_bonds_opened": ["Nb–S from 2.47 to 3.61 Å", "Nb–S from 2.48 to 4.61 Å", "Nb–S from 2.48 to 5.56 Å", "Nb–S from 2.48 to 4.40 Å", "Nb–S from 2.49 to 4.83 Å"], "sheet_bonds_made": ["Nb–S from 4.15 to 2.46 Å", "Nb–S from 5.35 to 2.58 Å"], "largest_move_of_a_sheet_atom_A": 2.78, "cell_moment_muB": {"rev-vdW-DF2": 0.0, "r²SCAN+rVV10": 0.23, "RPBE": 0.0}, "work_function_of_the_upper_face_eV": 5.89, "energy_of_bending_the_sheet_alone_eV": 5.45}, "path": {"about": "From above to below, in rev-vdW-DF2, without the finer mesh. Energies count from the landing from above, and the images' include the smearing's entropy.", "steps": [{"minimum_eV": 0.0, "height_A": 3.18, "nearest_neighbours_A": {"S": [2.57, 2.57, 2.57]}}, {"hop": "climbed", "top_eV": 4.98, "images_height_A": [3.18, 3.32, 3.35, 2.73, 1.32, 0.31, -0.54, -1.44, -2.19], "images_eV": [0.0, 0.13, 2.32, 3.68, 4.56, 4.98, 4.64, 4.61, 4.34], "images_cell_moment_muB": [0, 0, 0, 0, 0, 0, 0, 0, 0]}, {"minimum_eV": 4.35, "height_A": -2.19, "nearest_neighbours_A": {"S": [2.67, 2.68, 2.73, 2.86], "Nb": [3.47]}}, {"hop": "climbed", "top_eV": 4.7, "images_height_A": [-2.19, -2.3, -2.35, -2.82, -3.1, -3.11, -3.13, -3.16, -3.18], "images_eV": [4.34, 4.47, 4.7, 4.61, 4.34, 3.94, 3.13, 1.84, 0.0], "images_cell_moment_muB": [0, 0, 0, 0, 0, 0, 0, 0, 0]}, {"minimum_eV": 0.0, "height_A": -3.18, "nearest_neighbours_A": {"S": [2.57, 2.57, 2.57]}}], "higher_paths_tops_eV": [5.79]}, "structures": {"about": "Cartesian positions in Å, from rev-vdW-DF2, of the guest and of 24 of the sheet's atoms about its way.", "cell": [[13.329, 0.0, 0.0], [-6.664, 11.543, 0.0], [0.0, 0.0, 17.0]], "empty": ["Nb 0.02 1.92 0.00", "S 1.66 0.96 1.58", "S 1.66 0.96 -1.58", "S -0.01 3.85 1.56", "S -0.01 3.85 -1.56", "Nb 3.37 -3.85 0.00", "Nb 1.66 -0.95 0.00", "S 3.32 -1.92 1.56", "S 3.32 -1.92 -1.56", "Nb 3.31 1.93 0.00", "S 4.99 0.97 1.55", "S 4.99 0.97 -1.55", "Nb 5.02 -0.99 0.00", "S -3.34 -1.92 1.56", "S -3.34 -1.92 -1.56", "Nb -3.35 1.93 0.00", "S -1.67 0.96 1.55", "S -1.67 0.96 -1.55", "Nb -0.02 -3.84 0.00", "S 1.66 -4.81 1.55", "S 1.66 -4.81 -1.55", "Nb -1.66 -0.98 0.00", "S 0.00 -1.92 1.57", "S 0.00 -1.92 -1.57"], "landing_from_above": ["Ca 0.01 0.00 3.19", "Nb -0.01 1.97 0.00", "S 1.73 1.00 1.57", "S 1.66 0.97 -1.51", "S 0.00 3.86 1.59", "S 0.00 3.85 -1.57", "Nb 3.31 -3.83 0.00", "Nb 1.72 -0.99 0.00", "S 3.34 -1.93 1.60", "S 3.34 -1.93 -1.58", "Nb 3.39 1.94 -0.02", "S 5.02 0.97 1.56", "S 5.01 0.95 -1.58", "Nb 4.97 -0.95 0.00", "S -3.34 -1.93 1.59", "S -3.34 -1.92 -1.57", "Nb -3.37 1.94 -0.02", "S -1.73 1.00 1.58", "S -1.67 0.96 -1.52", "Nb 0.02 -3.91 -0.02", "S 1.67 -4.83 1.56", "S 1.68 -4.82 -1.58", "Nb -1.70 -0.98 0.00", "S 0.00 -2.00 1.57", "S -0.01 -1.92 -1.51"], "top_of_the_path": ["Ca 1.21 -0.82 0.18", "Nb -0.19 2.13 0.45", "S 1.66 1.26 1.68", "S 2.25 0.65 -1.76", "S -0.17 4.08 1.79", "S -0.02 3.69 -1.44", "Nb 3.32 -4.01 -0.62", "Nb 3.93 -1.03 -1.60", "S 3.51 -1.91 0.63", "S 3.24 -2.79 -2.86", "Nb 3.40 2.05 0.14", "S 4.98 1.37 1.97", "S 5.18 1.05 -1.24", "Nb 5.49 -0.58 0.80", "S -3.53 -1.98 1.71", "S -3.50 -1.90 -1.48", "Nb -3.39 1.98 0.17", "S -1.78 0.92 1.82", "S -1.55 0.95 -1.26", "Nb -0.24 -3.85 -0.07", "S 1.71 -4.60 1.27", "S 1.37 -4.92 -1.75", "Nb -1.92 -1.02 0.19", "S -0.38 -2.12 1.74", "S -0.35 -2.02 -1.57"]}, "run_times": ["relaxation with rev-vdW-DF2 in our DFT code (3 atoms): 11 s on 8 vCPUs (AMD EPYC).", "starting structures, relaxed by the learned potential PET-MAD-S 1.6 (48 atoms): 43 s on 4 vCPUs (AMD EPYC).", "rev-vdW-DF2 relaxations in our DFT code, with searches for lower electronic states, 9 runs (48 to 49 atoms): 61 to 175 s each on 16 vCPUs (AMD EPYC, Intel Xeon).", "a search for resting places and paths, by the learned potential PET-MAD-S 1.6 (49 atoms): 1,127 s on 8 vCPUs (AMD EPYC).", "rev-vdW-DF2 climbing elastic band in our DFT code, with a search for lower electronic states at its top, 3 runs (49 atoms): 290 to 358 s each on 16 vCPUs (AMD EPYC).", "single points in our DFT code, with searches for lower electronic states, by rev-vdW-DF2, r²SCAN+rVV10, RPBE, 5 runs (1 to 49 atoms): 41 to 1,385 s each on 16 vCPUs (AMD EPYC, AMD EPYC 9755).", "single points in our DFT code, with searches for lower electronic states, by rev-vdW-DF2 (48 atoms): 152 s on 16 vCPUs (Intel Xeon).", "rev-vdW-DF2 relaxation of the solid metal in our DFT code (1 atoms): 17 s on 8 vCPUs (AMD EPYC)."]}